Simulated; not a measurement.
{"title": "Selective deposition: binding and first reactions of Hf(NO₃)₄ [tetrakis(nitrato)hafnium] on hydroxylated monoclinic ZrO₂(-111), with 4.5 bridging OH per nm²", "notation": "A star marks what is bound to the surface. NO₃ is nitrato.", "series": [{"series": "Selective deposition: Hf(NO₃)₄ [tetrakis(nitrato)hafnium] on each surface", "what_changes": "the surface"}, {"series": "Selective deposition: each precursor on hydroxylated monoclinic ZrO₂(-111), with 4.5 bridging OH per nm²", "what_changes": "the precursor"}], "method": {"slab": "The slab was cut from the bulk crystal, with 3 trilayers, of which the lowest is held. Water was split on it, at places that were sought with the learned potential PET-MAD and ranked in r²SCAN+rVV10. Its back has the same ending, which is held too. For this record DFT relaxed all but the 45 held atoms of the slab's 126 (Zr₃₆H₁₂O₇₈), in a periodic cell of 11.97 by 12.18 Å at 114° (1.33 nm²) that is 32.5 Å high.", "dft": "Plane-wave PAW DFT, with a cutoff of 540 eV (around which the plane waves fade out), the Γ point alone, Gaussian smearing of 0.01 eV and a dipole correction. Each gas is one molecule in a box, at the same cutoff. Structures were converged on r²SCAN+rVV10's own forces, to 0.03 eV/Å unless a doubt says otherwise, by our optimiser, in which a learned potential only chooses the next point. Each energy is then a single point with a search for lower electronic states, magnetic ones included. The values in HSE06-D3(BJ), optB88-vdW, rev-vdW-DF2 and ωB97M-V are such single points on r²SCAN+rVV10's structures, and not those methods' own minima or saddles.", "search_for_poses": "Poses of the whole molecule were proposed by the learned potential PET-MAD-S 1.6.0 and another learned potential, from 240 starts and by brief heating. DFT relaxed 6 of the lowest. The bound state is the lowest that stayed whole, of those and of the reactions' own starts, and a lower one may exist.", "search_for_reactions": "The sorts of reaction were chosen by rule, from the molecule's groups and the face's sites. Each was searched with the potential PET-MAD (PET-MAD-S 1.6, learned from r²SCAN without spin), with D3(BJ) added, from many docked starts at a few sites of each kind and from the lowest poses, by climbing from half-made bonds and by driving them. A second search with a learned potential proposed further paths. DFT followed the likeliest paths of the likeliest sorts, going by their tops and by how firmly their products are held. A product is its own path's, and a lower one may lie at another site. A saddle has a negative curvature in DFT, and was followed down on both sides. No barrier was searched for between the gas, the bound state and a path's own start. A lower path, or another reaction altogether, may exist.", "warnings": "The optimiser's points go through the program's interface for dynamics, which can warn of a trajectory's energy whenever the search jumps to an unrelated structure. A real change of electronic state at a given structure shows against its single point, and is then listed as a doubt.", "states": "All of these are r²SCAN+rVV10's, unless a key names another method. An atom's number is its place in the cell, and a bonded neighbour is any atom within about 1.3 times the sum of the covalent radii, which at a saddle can be a mere contact. Energies count from the surface before the step, with any arriving gas far away. An imaginary wavenumber is from DFT's curvature along a direction that the optimiser's model gave, so its size is a lower limit. A slab's gap and edges are those of the whole thin slab at its k-points, surface states and underside included, so they aren't the material's own. Where a molecule has no bound empty level, its LUMO is a state of its box. The dipole is the whole cell's, and is positive where its positive end is on top. Lists of vibrations hold the other atoms still, and so can give a smaller imaginary one. Positions are those of the molecule and the atoms that hold it, with the vacuum along +z."}, "known_errors": ["This method's transition states missed our check against measurements: r²SCAN+rVV10 put 18 of 19, mostly of small molecules on silicon and metals, lower against the gas than experiments do, and was off by 0.38 eV on average (76% of their mean size, or 3.7 decades in a rate at 250 °C), and rev-vdW-DF2 by 0.30 eV (59%). A second check judged r²SCAN+rVV10's mean errors by pass marks that we fixed beforehand. Its measurements are mostly of small molecules, and its desorptions mostly of weakly bound ones, near 200 K. The 55 free-energy barriers to desorption from metals were 22% off, mostly too high, which passes, but is no better than guessing one value for all (rev-vdW-DF2 was 30% off, mostly too low, and misses). Without Au and Ag r²SCAN+rVV10's error is 32%, which would miss. The 31 on bare oxides and graphite were 18% off, which passes (rev-vdW-DF2 was 29% off, and misses). The 20 prefactors of desorption were 1.5 decades off, mostly too high, which only just passes, but is no better than guessing one value for all. The 16 free-energy barriers to a first reaction on metals were 26% off, mostly too low, which misses (rev-vdW-DF2 was 26% off, mostly too low, and misses). The 14 free-energy barriers to a layer's decomposition on metals were 51% off, mostly too high, which misses, and is no better than guessing one value for all (rev-vdW-DF2 was 50% off, and misses). The worst was four times too high, in a perfect layer that left its fragments no free site, and 3 more layers gave no value. The 10 chances that a precursor reacts at a collision were 4.2 decades off, too high in 8, which misses, and is no better than guessing one value for all (rev-vdW-DF2 was 4.0 decades off, too high in 8, and misses). About half of those references are our estimates from the dose that saturates a face, whereas the calculation is for its best site. The 12 chances that H₂ or CH₄ reacts at a collision with a metal were 1.6 decades off, too high in 12, which passes (rev-vdW-DF2 was 1.0 decades off, too high in 10, and passes). The 43 full layers' densities were 27% off, which misses. On metals the outcome was right for 42 of 43 molecules that react on heating, and 18 of 27 that leave whole, which misses. Another 5 of its slowest cases hadn't ended. No rate was checked for a precursor of Mo, Ru or Hf, on a native oxide, or for any precursor on a layer.", "In r²SCAN+rVV10, 39 bound states moved by 0.02 eV on average (1% of the binding), and by 0.2 eV at most. The tops of 34 fastest reactions moved by 0.11 eV (11% of the barrier): four were lower by 0.1 to 0.5 eV, and three were higher, the worst by 0.8 and 1.2 eV. Once a slower reaction's top fell by 0.5 eV, which made it the fastest. Both searches share their potentials and their rules for sites, so they can miss the same path.", "Outside the rates, energies are electronic ones, extrapolated to no smearing, with no zero-point, thermal or entropy terms and no spin–orbit coupling. They hold for this slab and coverage, and the slab's size wasn't varied for this case.", "The face is one ideal slab, without steps, defects or impurities other than any that its description names, and it carries one such molecule in each cell.", "These are calculated steps on ideal slabs, and no forecast of whether or where a film grows, even where the methods agree. A rule that we built on such steps called 22 of 50 published cases of selective deposition rightly (44%), where always saying “no selectivity” gets 25."], "doubts": ["Some of these results are doubtful; see the notes after them."], "binding": {"value": {"quantity": "adsorption energy, which is negative where it binds. With its sign turned it's the barrier to desorption, if none lies in the way of adsorption", "eV": {"r²SCAN+rVV10": -3.73, "HSE06-D3(BJ)": -3.84, "optB88-vdW": -3.48, "rev-vdW-DF2": -3.12, "ωB97M-V": -3.94}, "agreement": "The slab's 5 methods with dispersion agree on the sign, and span 0.82 eV, or 22% of r²SCAN+rVV10's value."}, "relaxed_poses_above_the_lowest_in_r²SCAN+rVV10_eV": "0.00, 0.00, 0.00, 0.12, 0.24, 0.39. These are the relaxations' own energies, before any search for a lower magnetic state.", "held_by": "2 bonds between its Hf and the face's O, 3 bonds between its O and the face's Zr and 2 hydrogen bonds between its O and the face's H", "shortest_distances_Å": {"its Hf to the face's O": 2.09, "its O to the face's Zr": 2.3, "its O to the face's H": 1.79}, "its_most_stretched_bond": "Hf–O, by 63%", "states": {"the surface alone": {"bonded_neighbours_Å": {"O106": "Zr101 2.05, Zr104 2.17, Zr99 2.20", "O120": "H124 0.96, Zr99 2.19, Zr104 2.36"}, "bader_charges_e": {"O106": -1.3, "O120": -1.26}, "gap_eV": {"r²SCAN+rVV10": 4.43, "HSE06-D3(BJ)": 5.56}, "band_edges_from_the_vacuum_eV": {"r²SCAN+rVV10": {"highest_filled": -6.52, "lowest_empty": -2.09}, "HSE06-D3(BJ)": {"highest_filled": -7.22, "lowest_empty": -1.67}}, "dipole_e_Å": 0.0}, "the free molecule": {"bonded_neighbours_Å": {"Hf127": "8 O at 2.18 to 2.18, N133 2.62, N141 2.62, N129 2.62, N137 2.62"}, "bader_charges_e": {"Hf127": 2.7}, "homo_lumo_gap_eV": {"r²SCAN+rVV10": 4.41, "HSE06-D3(BJ)": 5.88}}, "the bound molecule": {"bonded_neighbours_Å": {"O106": "Hf127 2.10, Zr99 2.27, Zr101 2.31, Zr104 2.48", "O120": "H124 0.96, Hf127 2.09, Zr104 2.18", "Hf127": "9 O at 2.09 to 2.40, N141 2.70, N137 2.70, N129 2.77"}, "bader_charges_e": {"O106": -1.36, "O120": -1.27, "Hf127": 2.73, "sum over the atoms from the gas": -0.28}, "gap_eV": {"r²SCAN+rVV10": 3.32, "HSE06-D3(BJ)": 4.53}, "dipole_e_Å": -0.77}}, "vibrations": {"method": "r²SCAN+rVV10, harmonic, with imaginary wavenumbers written as negative", "moving_atoms": "H3HfN4O14", "zero_point_energy_less_the_reactants_eV": 0.05, "wavenumbers_per_cm": [3780, 3656, 3526, 1664, 1643, 1637, 1599, 1289, 1282, 1264, 1249, 1039, 1031, 1018, 953, 863, 807, 806, 802, 799, 798, 790, 782, 782, 773, 745, 715, 709, 703, 695, 582, 568, 495, 472, 445, 410, 402, 349, 331, 315, 306, 290, 282, 272, 265, 263, 244, 227, 221, 205, 197, 188, 171, 157, 133, 130, 117, 111, 95, 80, 75, 70, 60, 54, 44, 41]}, "positions_Å": "Zr99 1.99 5.76 14.26; Zr101 4.58 3.24 14.45; Zr102 -1.07 6.98 14.43; Zr104 5.13 7.42 14.78; O106 3.96 5.30 15.30; O120 4.60 7.31 16.90; H124 4.06 8.07 17.16; Hf127 3.92 5.40 17.39; O128 4.92 3.52 16.78; N129 4.74 2.80 17.87; O130 5.02 1.64 17.92; O131 4.25 3.48 18.80; O132 2.02 6.51 16.43; N133 1.14 7.30 17.07; O134 -0.04 7.24 16.72; O135 1.57 8.01 17.94; O136 2.18 3.94 17.16; N137 1.55 4.38 18.21; O138 0.48 3.97 18.54; O139 2.19 5.30 18.81; O140 6.02 5.45 18.16; N141 5.74 6.12 19.24; O142 6.58 6.50 20.00; O143 4.49 6.31 19.39"}, "reactions": [{"sort": "exchange of its NO₃ with the face's O–H", "equation": "O–H* + Hf(NO₃)₄ → O–Hf(NO₃)₃* + HNO₃", "outcome": "All the structures that it had calculated, on any proposed path, were then linked to their near neighbours. The top that is given is the highest structure on the lowest such chain from the whole molecule to a product of this sort, perhaps at another site. That product is the one given on the surface. Any doubts or notes on a saddle or a path are the first search's. The by-product was then taken away and the rest relaxed by DFT, with no saddle for its leaving searched for.", "doubts": ["Its top is the highest structure on the lowest way through all that DFT's search calculated, and may be no true saddle.", "Some of these results are doubtful; see the notes after them."], "values": [{"quantity": "barrier, from the bound molecule to the approximate top", "eV": {"r²SCAN+rVV10": 1.48, "HSE06-D3(BJ)": 1.41, "optB88-vdW": 1.31, "rev-vdW-DF2": 1.31, "ωB97M-V": 1.65}, "agreement": "The slab's 5 methods with dispersion span 0.34 eV, or 23% of r²SCAN+rVV10's value."}, {"quantity": "energy of the approximate top, from the reactants apart", "eV": {"r²SCAN+rVV10": -2.25, "HSE06-D3(BJ)": -2.42, "optB88-vdW": -2.17, "rev-vdW-DF2": -1.82, "ωB97M-V": -2.29}, "agreement": "The slab's 5 methods with dispersion agree on the sign, and span 0.60 eV, or 27% of r²SCAN+rVV10's value."}, {"quantity": "reaction energy with all the products on the surface, from the reactants apart", "eV": {"r²SCAN+rVV10": -2.36, "HSE06-D3(BJ)": -2.57, "optB88-vdW": -2.26, "rev-vdW-DF2": -1.91, "ωB97M-V": -2.42}, "agreement": "The slab's 5 methods with dispersion agree on the sign, and span 0.66 eV, or 28% of r²SCAN+rVV10's value."}, {"quantity": "reaction energy with the by-product in the gas, from the reactants apart", "eV": {"r²SCAN+rVV10": -1.59, "HSE06-D3(BJ)": -1.96, "optB88-vdW": -1.56, "rev-vdW-DF2": -1.35, "ωB97M-V": -1.63}, "agreement": "The slab's 5 methods with dispersion agree on the sign, and span 0.61 eV, or 38% of r²SCAN+rVV10's value."}, {"quantity": "desorption energy of the by-product, which includes the surface's relaxation afterwards, with no barrier searched for", "eV": {"r²SCAN+rVV10": 0.77, "HSE06-D3(BJ)": 0.61, "optB88-vdW": 0.7, "rev-vdW-DF2": 0.56, "ωB97M-V": 0.79}, "agreement": "The slab's 5 methods with dispersion agree on the sign, and span 0.23 eV, or 30% of r²SCAN+rVV10's value."}], "states": [{"state": "the approximate top", "lengths_Å": {"H125–O132": 0.98, "Hf127–O119": 1.9, "O119–H125": 3.83, "Hf127–O132": 4.95, "Hf127–O135": 3.32}, "bonded_neighbours_Å": {"O119": "Hf127 1.90, Zr103 2.03", "H125": "O132 0.98", "Hf127": "8 O at 1.90 to 2.48, N141 2.70, N137 2.72, N129 2.81", "O132": "H125 0.98, N133 1.36", "O135": "N133 1.21"}, "bader_charges_e": {"O119": -1.21, "H125": 0.63, "Hf127": 2.66, "O132": -0.61, "O135": -0.49}, "gap_eV": {"r²SCAN+rVV10": 2.85, "HSE06-D3(BJ)": 4.07}, "dipole_e_Å": -0.63}, {"state": "the products together on the surface", "bonded_neighbours_Å": {"O119": "Hf127 1.89, Zr103 2.04", "H125": "O132 0.98", "Hf127": "8 O at 1.89 to 2.49, N141 2.70, N137 2.71", "O132": "H125 0.98, N133 1.37", "O135": "N133 1.20"}, "bader_charges_e": {"O119": -1.21, "H125": 0.63, "Hf127": 2.66, "O132": -0.63, "O135": -0.42}, "gap_eV": {"r²SCAN+rVV10": 3.1, "HSE06-D3(BJ)": 4.32}, "dipole_e_Å": -0.69}, {"state": "the product without its by-product", "bonded_neighbours_Å": {"O119": "Hf127 1.89, Zr103 2.03", "Hf127": "8 O at 1.89 to 2.41, N141 2.69, N137 2.75, N129 2.80"}, "bader_charges_e": {"O119": -1.2, "Hf127": 2.66}, "gap_eV": {"r²SCAN+rVV10": 3.02, "HSE06-D3(BJ)": 4.23}, "dipole_e_Å": -0.84}], "vibrations_at_its_top": {"method": "r²SCAN+rVV10, harmonic, with imaginary wavenumbers written as negative", "moving_atoms": "H3HfN4O14", "zero_point_energy_less_the_reactants_eV": 0.06, "wavenumbers_per_cm": [3654, 3626, 3540, 1702, 1656, 1629, 1614, 1367, 1351, 1292, 1268, 1254, 1043, 1027, 1020, 969, 859, 808, 807, 800, 794, 791, 781, 774, 759, 715, 710, 707, 698, 687, 642, 627, 539, 501, 496, 478, 407, 339, 307, 293, 278, 276, 264, 255, 246, 237, 200, 193, 185, 171, 160, 148, 138, 119, 115, 114, 102, 97, 88, 69, 67, 64, 55, 47, 40, -18]}, "positions_Å": {"the approximate top": "Zr100 10.20 -0.48 14.41; Zr101 4.55 3.26 14.44; Zr103 10.75 3.73 14.91; O118 13.11 -2.33 16.33; O119 10.23 3.44 16.85; H125 7.11 4.85 18.57; H126 13.93 -2.37 16.82; Hf127 9.91 1.64 17.37; O128 10.59 -0.38 16.69; N129 10.25 -1.13 17.72; O130 10.28 -2.33 17.65; O131 9.90 -0.45 18.71; O132 6.17 4.72 18.37; N133 6.18 3.93 17.26; O134 5.08 3.66 16.83; O135 7.26 3.57 16.85; O136 7.85 0.65 17.07; N137 7.34 1.19 18.13; O138 6.20 1.05 18.45; O139 8.18 1.92 18.76; O140 12.01 1.47 18.04; N141 11.85 2.03 19.21; O142 12.76 2.25 19.95; O143 10.64 2.30 19.46", "the product without its by-product": "Zr97 7.69 2.04 14.23; Zr100 10.21 -0.50 14.42; Zr103 10.74 3.73 14.86; O118 13.07 -2.32 16.35; O119 10.14 3.52 16.78; H126 13.86 -2.36 16.90; Hf127 9.71 1.75 17.28; O128 10.41 -0.36 16.76; N129 9.79 -1.02 17.71; O130 9.85 -2.20 17.80; O131 9.14 -0.25 18.49; O136 7.58 1.51 16.56; N137 7.01 2.21 17.55; O138 5.85 2.49 17.54; O139 7.85 2.51 18.43; O140 11.76 1.51 18.09; N141 11.52 2.04 19.26; O142 12.37 2.24 20.07; O143 10.28 2.31 19.43"}, "notes_on_the_results": {"doubts": ["At the saddle none of the step's own bonds is clearly forming or breaking: each is either well beyond a bond's length or little changed by the unstable mode, in which H126 moves most. So it's either a very loose saddle or that of another motion on the way, such as a group's turning. Values that rest on it are this path's, and a better path may lie lower."]}}, {"sort": "scission of its Hf–NO₃ bond", "equation": "Hf(NO₃)₄ → Hf(NO₃)₃* + NO₃*", "reacting_bonds": {"where_the_path's_search_began": "with the molecule's Hf brought to an OH bonded to two Zr, and its O to a Zr atom bonded to six O", "bonds_to_form": ["Hf127–O120", "O132–Zr102"], "bonds_to_break": ["Hf127–O132", "Hf127–O135"]}, "outcome": "One saddle was found on the path. The product has a lower form, which a learned potential found and DFT relaxed, and the way to it wasn't calculated. The reaction energy is that form's.", "doubts": ["Some of these results are doubtful; see the notes after them."], "values": [{"quantity": "barrier, from the bound molecule to the highest saddle", "eV": {"r²SCAN+rVV10": 0.86, "HSE06-D3(BJ)": 0.69, "optB88-vdW": 0.77, "rev-vdW-DF2": 0.76, "ωB97M-V": 0.87}, "agreement": "The slab's 5 methods with dispersion span 0.18 eV, or 21% of r²SCAN+rVV10's value."}, {"quantity": "energy of the highest saddle, from the reactants apart", "eV": {"r²SCAN+rVV10": -2.87, "HSE06-D3(BJ)": -3.15, "optB88-vdW": -2.71, "rev-vdW-DF2": -2.36, "ωB97M-V": -3.07}, "agreement": "The slab's 5 methods with dispersion agree on the sign, and span 0.79 eV, or 28% of r²SCAN+rVV10's value."}, {"quantity": "reaction energy with all the products on the surface, from the reactants apart", "eV": {"r²SCAN+rVV10": -3.47, "HSE06-D3(BJ)": -3.64, "optB88-vdW": -3.24, "rev-vdW-DF2": -2.88, "ωB97M-V": -3.7}, "agreement": "The slab's 5 methods with dispersion agree on the sign, and span 0.82 eV, or 24% of r²SCAN+rVV10's value."}], "states": [{"state": "the saddle", "is": "a saddle", "energy_eV": -2.87, "lengths_Å": {"Hf127–O120": 2.02, "O132–Zr102": 3.22, "Hf127–O132": 4.65, "Hf127–O135": 6.5}, "angles_deg": {"O132–Hf127–O120": 65, "O135–Hf127–O120": 74, "Hf127–O132–Zr102": 101}, "imaginary_wavenumber_per_cm": 73, "bonded_neighbours_Å": {"Zr102": "O108 2.05, O81 2.10, O114 2.10, O96 2.15, O111 2.20, O134 2.25, O88 2.32", "O120": "H124 0.96, Hf127 2.02, Zr104 2.24", "Hf127": "8 O at 2.02 to 2.31, N141 2.68, N137 2.71, N129 2.72", "O132": "N133 1.26", "O135": "N133 1.21"}, "bader_charges_e": {"Zr102": 2.7, "O120": -1.28, "Hf127": 2.71, "O132": -0.61, "O135": -0.45, "sum over the atoms from the gas": -0.3}, "gap_eV": {"r²SCAN+rVV10": 2.24, "HSE06-D3(BJ)": 3.73}, "dipole_e_Å": -0.83, "other_bonds_since_the_reactants": "Zr99–O136, Zr101–O128, Zr102–O134 and O106–Hf127 formed, and Zr99–O120 and Hf127–N133 parted"}, {"state": "the settled product", "bonded_neighbours_Å": {"Zr102": "O108 2.04, O81 2.06, O114 2.11, O96 2.16, O111 2.20, O132 2.31, O88 2.32", "O120": "H124 0.96, Hf127 2.06, Zr104 2.22", "Hf127": "9 O at 2.06 to 2.36, N141 2.69, N129 2.76, N137 2.76", "O132": "N133 1.27, Zr102 2.31", "O135": "N133 1.20"}, "bader_charges_e": {"Zr102": 2.69, "O120": -1.27, "Hf127": 2.71, "O132": -0.63, "O135": -0.43}, "gap_eV": {"r²SCAN+rVV10": 3.23, "HSE06-D3(BJ)": 4.49}, "dipole_e_Å": -0.82}], "notes_on_the_results": {"doubts": ["At the path's start Hf127–O135 parted already. No saddle was located for that, and one may lie higher."]}}], "rates": {"about": "Rates are by transition-state theory, from each named method's energies on r²SCAN+rVV10's structures, with a value for each temperature. The spread is the range of the methods' logarithms. rev-vdW-DF2 and optB88-vdW are close kin, so their agreement shows little. Gases are ideal, with their translation, rigid rotation, symmetry number and spin. Calculated vibrations are r²SCAN+rVV10's harmonic ones, of the whole molecule and of the surface's light atoms that it engages. A small imaginary one counts as real, and any under 50 cm⁻¹ is raised to that. Every site is taken to cover 0.2 nm², to match the calculated one, to ignore its neighbours and to trap each molecule that strikes it while it's empty. Desorption follows from that by detailed balance. “At once” marks a constant over kT/h, about 10¹³ s⁻¹, where this theory fails and no spread is given. A reaction's rate is how fast an unreacted site is converted for good, if that were its only reaction. A product can fall back until its by-product leaves, or until a further step uses it up, which is assumed to take a second. Only the time that a site spends unreacted is counted, so a rate can exceed that step's. The rate includes the wait for a molecule, so it can't exceed the collisions, and methods that all reach that limit may still differ on the barrier. Tunnelling, other conformers and a weakly bound molecule's free gliding are left out, so the spread isn't the whole error. These are single steps on an ideal face, and not rates of growth.", "celsius": [150, 250, 350, 450], "gas_pressure_Pa": 10, "log10_collisions_with_a_site_per_second": [4.1, 4.0, 4.0, 4.0], "the_whole_molecule": {"vibrations": "calculated", "entropy_of_adsorption_J_per_mol_K_at_250_C_and_1_bar": -230, "desorption": {"log10_prefactor_per_second_at_250_C": 19.9, "arrhenius_activation_energy_eV_at_250_C": {"r²SCAN+rVV10": 3.63, "rev-vdW-DF2": 3.02, "optB88-vdW": 3.38, "HSE06-D3(BJ)": 3.73, "ωB97M-V": 3.84}, "log10_rate_constant_per_second": {"r²SCAN+rVV10": [-23.4, -15.1, -9.5, -5.5], "rev-vdW-DF2": [-16.1, -9.2, -4.6, -1.2], "optB88-vdW": [-20.4, -12.7, -7.5, -3.7], "HSE06-D3(BJ)": [-24.6, -16.1, -10.3, -6.2], "ωB97M-V": [-25.9, -17.1, -11.2, -6.9], "spread": [9.8, 7.9, 6.6, 5.7]}}, "log10_share_of_sites_taken_if_it_did_not_react": {"r²SCAN+rVV10": [0.0, 0.0, 0.0, 0.0], "rev-vdW-DF2": [0.0, 0.0, 0.0, 0.0], "optB88-vdW": [0.0, 0.0, 0.0, 0.0], "HSE06-D3(BJ)": [0.0, 0.0, 0.0, 0.0], "ωB97M-V": [0.0, 0.0, 0.0, 0.0], "spread": [0.0, 0.0, 0.0, 0.0]}}, "reactions": [{"equation": "O–H* + Hf(NO₃)₄ → O–Hf(NO₃)₃* + HNO₃", "note": "An approximate top stands in for its transition state, so its rate is rough.", "vibrations": "calculated", "over_its_transition_state_from_the_bound_molecule": {"log10_prefactor_per_second_at_250_C": 13.3, "arrhenius_activation_energy_eV_at_250_C": {"r²SCAN+rVV10": 1.51, "rev-vdW-DF2": 1.33, "optB88-vdW": 1.34, "HSE06-D3(BJ)": 1.44, "ωB97M-V": 1.68}, "log10_rate_constant_per_second": {"r²SCAN+rVV10": [-4.7, -1.2, 1.1, 2.8], "rev-vdW-DF2": [-2.6, 0.5, 2.5, 4.0], "optB88-vdW": [-2.6, 0.4, 2.5, 4.0], "HSE06-D3(BJ)": [-3.9, -0.6, 1.7, 3.3], "ωB97M-V": [-6.7, -2.9, -0.3, 1.6], "spread": [4.1, 3.4, 2.8, 2.4]}}, "log10_reverse_rate_constant_per_second": {"r²SCAN+rVV10": [10.8, 11.0, 11.2, 11.3], "rev-vdW-DF2": [11.0, 11.2, 11.3, 11.4], "optB88-vdW": [11.0, 11.2, 11.3, 11.4], "HSE06-D3(BJ)": [10.3, 10.7, 10.9, 11.1], "ωB97M-V": [10.5, 10.8, 11.0, 11.2], "spread": [0.7, 0.5, 0.4, 0.3]}, "desorption_of_its_by_product": {"log10_prefactor_per_second_at_250_C": 17.3, "arrhenius_activation_energy_eV_at_250_C": {"r²SCAN+rVV10": 0.65, "optB88-vdW": 0.59, "HSE06-D3(BJ)": 0.49, "ωB97M-V": 0.68}, "log10_rate_constant_per_second": {"r²SCAN+rVV10": [9.5, 11.1, 12.0, 12.7], "rev-vdW-DF2": [12.1, "at once", "at once", "at once"], "optB88-vdW": [10.4, 11.7, 12.6, "at once"], "HSE06-D3(BJ)": [11.5, 12.6, "at once", "at once"], "ωB97M-V": [9.2, 10.8, 11.8, 12.6], "spread": [2.9, null, null, null]}}, "log10_chance_that_a_colliding_molecule_reacts_before_it_leaves": {"r²SCAN+rVV10": [0.0, 0.0, 0.0, 0.0], "rev-vdW-DF2": [0.0, 0.0, 0.0, 0.0], "optB88-vdW": [0.0, 0.0, 0.0, 0.0], "HSE06-D3(BJ)": [0.0, 0.0, 0.0, 0.0], "ωB97M-V": [0.0, 0.0, 0.0, 0.0], "spread": [0.0, 0.0, 0.0, 0.0]}, "log10_rate_per_site_per_second_if_it_were_the_only_reaction": {"r²SCAN+rVV10": [-5.9, -1.5, 1.1, 2.7], "rev-vdW-DF2": [-2.6, 0.5, 2.5, 3.7], "optB88-vdW": [-3.4, 0.3, 2.4, 3.7], "HSE06-D3(BJ)": [-3.9, -0.6, 1.6, 3.2], "ωB97M-V": [-8.0, -3.2, -0.3, 1.6], "spread": [5.4, 3.7, 2.8, 2.1]}}, {"equation": "Hf(NO₃)₄ → Hf(NO₃)₃* + NO₃*", "note": "By r²SCAN+rVV10 at 150 °C its product mostly falls back, so its rate rests on the assumed further step, and would be higher if that is quicker.", "vibrations": "calculated", "over_its_transition_state_from_the_bound_molecule": {"log10_prefactor_per_second_at_250_C": 13.8, "arrhenius_activation_energy_eV_at_250_C": {"r²SCAN+rVV10": 0.85, "rev-vdW-DF2": 0.75, "optB88-vdW": 0.76, "HSE06-D3(BJ)": 0.68, "ωB97M-V": 0.86}, "log10_rate_constant_per_second": {"r²SCAN+rVV10": [3.7, 5.7, 7.0, 7.9], "rev-vdW-DF2": [4.9, 6.6, 7.8, 8.6], "optB88-vdW": [4.8, 6.5, 7.7, 8.6], "HSE06-D3(BJ)": [5.7, 7.3, 8.3, 9.1], "ωB97M-V": [3.6, 5.5, 6.9, 7.8], "spread": [2.1, 1.8, 1.4, 1.3]}}, "log10_reverse_rate_constant_per_second": {"r²SCAN+rVV10": [6.3, 7.7, 8.6, 9.2], "rev-vdW-DF2": [7.3, 8.5, 9.2, 9.8], "optB88-vdW": [7.3, 8.4, 9.2, 9.8], "HSE06-D3(BJ)": [7.6, 8.7, 9.4, 10.0], "ωB97M-V": [6.0, 7.4, 8.3, 9.0], "spread": [1.6, 1.3, 1.1, 1.0]}, "log10_rate_of_first_reaching_its_product_per_site_per_second": {"r²SCAN+rVV10": [3.6, 4.0, 4.0, 4.0], "rev-vdW-DF2": [4.0, 4.0, 4.0, 4.0], "optB88-vdW": [4.0, 4.0, 4.0, 4.0], "HSE06-D3(BJ)": [4.1, 4.0, 4.0, 4.0], "ωB97M-V": [3.5, 4.0, 4.0, 4.0], "spread": [0.6, 0.0, 0.0, 0.0]}, "log10_rate_per_site_per_second_if_it_were_the_only_reaction": {"r²SCAN+rVV10": [-2.6, -2.0, -1.6, -1.3], "rev-vdW-DF2": [-2.4, -1.8, -1.4, -1.2], "optB88-vdW": [-2.5, -1.9, -1.5, -1.2], "HSE06-D3(BJ)": [-1.9, -1.4, -1.1, -0.9], "ωB97M-V": [-2.4, -1.8, -1.5, -1.2], "spread": [0.7, 0.6, 0.5, 0.4]}}]}, "notes_on_the_results": {"doubts": ["Every OH bridges two Zr, whereas half of those on the like face of HfO₂ are terminal, so the two differ in their sites as well as their cation.", "The face has rearranged under the bound molecule, in that 1 of its Zr–O bonds parted. The binding includes that, and no barrier to it was searched for.", "The bound molecule has a bond far longer than in the gas (Hf–O, by 63%), so it's only loosely called whole. Its binding, and the barriers that count from it, are those of a molecule that has already opened or partly come apart."]}, "run_times": ["placing of the adsorbate's starts, by geometry alone: 6 s on 4 vCPUs (Intel Xeon).", "relaxations with a learned potential, and not DFT, 2 runs (143 atoms): 3 to 49 s each on one shared H100.", "anneals by molecular dynamics, and relaxations with a learned potential, and not DFT, 3 runs (138 to 143 atoms): 27 to 80 s each on one shared H100.", "search for poses with the learned potential PET-MAD-S 1.6.0 and D3 (143 atoms): 1,694 s on 16 vCPUs (AMD EPYC).", "r²SCAN+rVV10 relaxation, with the learned potential PET-MAD choosing the steps, 16 runs (126 to 143 atoms): 37 to 238 s each on 16 vCPUs (AMD EPYC, Intel Xeon).", "r²SCAN+rVV10 single point, with a search for lower electronic states, 18 runs (126 to 143 atoms): 90 to 522 s each on 16 vCPUs (AMD EPYC, Intel Xeon).", "r²SCAN+rVV10 relaxation of a molecule in the DFT code, with the learned potential PET-MAD choosing the steps (17 atoms): 43 s on 16 vCPUs (AMD EPYC).", "r²SCAN+rVV10 single point of a molecule in the DFT code, with a search for lower electronic states (17 atoms): 58 s on 16 vCPUs (AMD EPYC).", "search for the step's paths with the learned potential PET-MAD and D3(BJ), 2 runs (143 atoms): 3,602 to 4,690 s each on 32 vCPUs (AMD EPYC).", "first guesses at the step's saddles with the learned potential PET-MAD and D3(BJ), 2 runs (143 atoms): 452 to 521 s each on 16 vCPUs (AMD EPYC).", "searches for saddles and their ends with a learned potential, and not DFT, 6 runs (143 atoms): 30 to 784 s each on one shared H100.", "turning groups about their bonds, with no energies, 2 runs: 2 to 4 s each on 4 vCPUs (AMD EPYC).", "checks of the proposed structures with the learned potential PET-MAD and D3(BJ), 2 runs (143 atoms): 266 to 430 s each on 8 vCPUs (Intel Xeon).", "r²SCAN+rVV10 search for saddles and their ends in the DFT code, with the learned potential PET-MAD choosing the steps, 2 runs (143 atoms): 606 to 3,668 s each on 32 vCPUs (AMD EPYC).", "r²SCAN+rVV10 search for saddles and their ends in the DFT code, with the learned potential PET-MAD choosing the steps, 2 runs (143 atoms): 140 to 205 s each on one H100.", "rev-vdW-DF2 single point, with a search for lower electronic states, 7 runs (126 to 143 atoms): 57 to 196 s each on 16 vCPUs (AMD EPYC, Intel Xeon).", "optB88-vdW single point, with a search for lower electronic states, 7 runs (126 to 143 atoms): 43 to 174 s each on 16 vCPUs (AMD EPYC, Intel Xeon).", "HSE06-D3(BJ) single point, with a search for lower electronic states, 6 runs (138 to 143 atoms): 408 to 1,181 s each on 16 vCPUs (AMD EPYC, Intel Xeon).", "ωB97M-V single point, with a search for lower electronic states, 6 runs (138 to 143 atoms): 1,701 to 2,492 s each on 16 vCPUs (AMD EPYC).", "rev-vdW-DF2 single point of a molecule in the DFT code, with a search for lower electronic states (17 atoms): 25 s on 16 vCPUs (AMD EPYC).", "optB88-vdW single point of a molecule in the DFT code, with a search for lower electronic states (17 atoms): 22 s on 16 vCPUs (AMD EPYC).", "HSE06-D3(BJ) single point of a molecule in the DFT code, with a search for lower electronic states (17 atoms): 12 s on one H100.", "ωB97M-V single point of a molecule in the DFT code, with a search for lower electronic states (17 atoms): 20 s on one H100.", "HSE06-D3(BJ) single point, with a search for lower electronic states (126 atoms): 21 s on one H200.", "ωB97M-V single point, with a search for lower electronic states (126 atoms): 56 s on one H200.", "rev-vdW-DF2 single points on 3 structures in the DFT code, with a search for lower electronic states (143 atoms): 203 s on 16 vCPUs (AMD EPYC).", "optB88-vdW single points on 3 structures in the DFT code, with a search for lower electronic states (143 atoms): 585 s on 16 vCPUs (Intel Xeon).", "HSE06-D3(BJ) single points on 3 structures in the DFT code, with a search for lower electronic states (143 atoms): 1,354 s on 16 vCPUs (AMD EPYC).", "ωB97M-V single points on 3 structures in the DFT code, with a search for lower electronic states (143 atoms): 5,412 s on 16 vCPUs (AMD EPYC).", "r²SCAN+rVV10 search for saddles and their ends in the DFT code, with the learned potential PET-MAD choosing the steps, 2 runs (143 atoms): 6,554 to 8,834 s each on 16 vCPUs (Intel Xeon).", "r²SCAN+rVV10 relaxation of a molecule in the DFT code, with the learned potential PET-MAD choosing the steps (5 atoms): 18 s on 8 vCPUs (AMD EPYC).", "r²SCAN+rVV10 single point of a molecule in the DFT code, with a search for lower electronic states (5 atoms): 23 s on 8 vCPUs (AMD EPYC).", "rev-vdW-DF2 single point of a molecule in the DFT code, with a search for lower electronic states (5 atoms): 19 s on 8 vCPUs (AMD EPYC).", "optB88-vdW single point of a molecule in the DFT code, with a search for lower electronic states (5 atoms): 19 s on 8 vCPUs (AMD EPYC).", "HSE06-D3(BJ) single point of a molecule in the DFT code, with a search for lower electronic states (5 atoms): 24 s on 8 vCPUs (AMD EPYC).", "ωB97M-V single point of a molecule in the DFT code, with a search for lower electronic states (5 atoms): 69 s on 8 vCPUs (AMD EPYC).", "rev-vdW-DF2 single points on 4 structures in the DFT code, with a search for lower electronic states (143 atoms): 772 s on 16 vCPUs (Intel Xeon).", "optB88-vdW single points on 4 structures in the DFT code, with a search for lower electronic states (143 atoms): 244 s on 16 vCPUs (AMD EPYC).", "HSE06-D3(BJ) single points on 4 structures in the DFT code, with a search for lower electronic states (143 atoms): 1,595 s on 16 vCPUs (AMD EPYC).", "ωB97M-V single points on 4 structures in the DFT code, with a search for lower electronic states (143 atoms): 23,951 s on 16 vCPUs (Intel Xeon).", "r²SCAN+rVV10 force constants by finite differences in the DFT code, 34 runs (17 to 143 atoms): 394 to 2,600 s each on 16 vCPUs (AMD EPYC, Intel Xeon).", "r²SCAN+rVV10 force constants by finite differences in the DFT code (5 atoms): 100 s on 8 vCPUs (Intel Xeon)."]}